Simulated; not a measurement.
{"formula": "Ni3V2O8", "space_group": "Cmce", "property": "surface energy and band edges", "of": {"face": "(1 1 0)", "termination": "O, with half a plane of O at 0.53 Å and NiVO at 1.22 Å beneath it as cut"}, "method": {"name": "r²SCAN+U (U = 2.4 eV on Ni and 1 eV on V) on a slab, with HSE06 for the band edges that are marked so", "program": "dft", "known_error": "Magnets with a gap are untested, and on ten faces of other crystals ionisation energies were on average 0.8 eV too low in r²SCAN and 0.4 eV off in HSE06, and up to 1.7 and 1.1 too low. No slab in those tests had a U."}, "notes": ["The slab was started in the crystal's magnetic order, and no other was tried at the face.", "The band edges are the crystal's own, and leave out the face's states in the gap.", "The moments are sizes, for each element's outermost atoms, however deep those lie. Each is within a sphere whose radius is about 0.4 of its atom's shortest bond, so a change in that bond at the face changes the value by that alone.", "The cut isn't flat, but goes round some atoms.", "The cut breaks 18.9 Ni–O (2.01 to 2.10 Å) bonds per nm², for the two new faces together.", "With a U, the d or f electrons at a face may have several states, and no other was sought.", "The slab is bare and stoichiometric. A learned potential (PET-OMat) chose its cut and starting positions, from which r²SCAN+U relaxed it, with its middle held. A reconstruction may have been missed.", "The remaining notes are on the crystal's structure and ground state.", "In our tests on oxides of divalent Mn or Ni, the gap in r²SCAN with a U was mostly too narrow, by up to 1.8 eV.", "r²SCAN+U can choose the wrong magnetic order, or give one to a crystal that really has none."], "caution": "The crystal's structure or ground state is in some doubt; see the notes after the results.", "values": {"surface_energy_J_per_m2": 1.07, "ionisation_energy_eV": 7.86, "electron_affinity_eV": 5.03, "ionisation_energy_hse06_eV": 8.53, "electron_affinity_hse06_eV": 4.62, "gap_at_face_eV": 2.28, "filled_surface_states_above_valence_top_eV": 0.36, "empty_surface_states_below_conduction_bottom_eV": 0.18, "tensile_surface_stress_averaged_over_directions_N_per_m": 0.3, "outer_atoms_move_out_from_slab_middle_A": {"O": 0.1}, "moment_within_spheres_of_topmost_atoms_μB": {"Ni": 1.61}, "their_moment_within_spheres_in_the_crystal_μB": {"Ni": 1.68}}, "structure": {"cell": {"a": 5.92, "b": 11.402, "c": 8.237}, "sites": [["Ni", "4a", 0, 0, 0], ["Ni", "8e", 0.25, 0.1304, 0.25], ["V", "8f", 0, 0.124, 0.6188], ["O", "8f", 0, -0.0004, 0.2459], ["O", "8f", 0, 0.2489, 0.2298], ["O", "16g", 0.2338, 0.1187, 0.4992]], "relaxed_in": "r²SCAN+U (U = 2.4 eV on Ni and 1 eV on V)", "starting_structure": "a measured one from the Crystallography Open Database", "slab": {"atoms": 78, "thickness_A": 15.8, "surface_cell": {"a": 6.42, "b": 8.24, "gamma": 90.0}}}, "ground_state": {"method": "r²SCAN+U", "program": "dft", "energy_above_hull_meV_per_atom": 0, "magnetic_order": "ferrimagnetic", "kind_of_order_is_decided_in_this_method": false}, "notes_on_the_results": {"notes": ["The remaining notes are on the crystal's structure and ground state.", "The magnetic order is undecided, since the lowest states are too close to rank with confidence.", "The gap depends on the order: in r²SCAN+U and on the same k-points, another state, with opposed spins and no net moment, has a gap that is 0.07 eV wider."]}, "run_times": {"this_property": ["The learned potential PET-OMat, first guess at the structure, which DFT may not use (26 atoms): 12 s on 4 vCPUs (AMD EPYC).", "The learned potential PET-OMat, screening and relaxations of candidate slabs, 4 runs: from 61 s (at most 96 atoms, 1 face) to 7.0 min (at most 200 atoms, 8 faces) on 16 vCPUs, summing to 14 min.", "r²SCAN+U relaxation in a fixed cell, 7 runs (spin-polarised, cell with vacuum): from 3.1 min (52 atoms, 6 k-points, 4 steps) to 23 min (78 atoms, 6 k-points, 6 steps) on 16 vCPUs (AMD EPYC), summing to 59 min.", "r²SCAN+U single point, 12 runs (spin-polarised): from 21 s (26 atoms, 48 k-points) to 11 min (78 atoms, 12 k-points, cell with vacuum) on 16 vCPUs, summing to 45 min.", "r²SCAN+U single point (52 atoms, 16 k-points, spin-polarised, cell with vacuum): 17 min on 32 vCPUs (AMD EPYC).", "r²SCAN+U single point with band energies, 3 runs (78 atoms, 12 k-points, spin-polarised, cell with vacuum): from 5.7 min to 16 min (both of those: bands at 29 k-points) on 32 vCPUs (AMD EPYC), summing to 36 min.", "r²SCAN+U single point with band energies (26 atoms, 32 k-points, bands at 1 k-point, spin-polarised): 94 s on 4 vCPUs (Intel Xeon).", "HSE06 single point with band energies (26 atoms, 32 k-points, bands at 2 k-points, spin-polarised): 3.3 min on 16 vCPUs (AMD EPYC).", "HSE06 single point, 3 runs (52 atoms, spin-polarised, cell with vacuum): from 37 min (6 k-points) to 47 min (4 k-points) on 16 vCPUs (AMD EPYC), summing to 2.2 h.", "r²SCAN+U single point, with its SCF unconverged (52 atoms, 16 k-points, spin-polarised, cell with vacuum): 15 min on 16 vCPUs (AMD EPYC).", "Together these used 100 vCPU-hours.", "These runs were for 4 cuts of its faces together."]}}